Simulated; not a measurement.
{"formula": "LaBiO4", "space_group": "I4_1/a", "property": "relaxed structure and formation energy", "method": {"name": "r²SCAN", "program": "dft", "known_error": "On oxides and halides in our tests, it missed measured formation enthalpies by 0.07 eV per atom and volumes by 1% on average. Its competing phases and elements may have used one too. Put on one zero, their energies agreed within 0.13 meV per atom in nine of ten, but about one magnetic run in fifty ended in another state."}, "notes": ["A learned potential took the relaxation's first steps, and DFT finished it. No distortion of lower symmetry was looked for, except any that an order of spins or orbitals brings, so the crystal may be unstable against one.", "The values with spin–orbit coupling rest on a further run, with no atom moved. All the others leave it out. In our tests on four compounds of Pb, formation energies lay 0.12 eV per atom below measured enthalpies on average without the coupling, and 0.03 below with it.", "The hull is built from a list of measured and predicted phases of these elements, in the same method. Most of those were relaxed by a learned potential and then loosely by DFT, which in a few left the potential's cell as it was.", "Without spin–orbit coupling, which lowers free atoms of Tl, Pb, Bi and Po, the cohesive energy is too high.", "The formation energy is relative to double hcp La, rhombohedral Bi and O₂ molecules.", "The gap in r²SCAN is typically 20 to 30% too narrow, by our tests."], "caution": "Some of these results are doubtful; see the notes after them.", "structure": {"origin_choice": 2, "cell": {"a": 5.54, "c": 11.72}, "sites": [["La", "4a", 0, 0.25, 0.125], ["Bi", "4b", 0, 0.25, 0.625], ["O", "16f", 0.1842, 0.002, 0.7165]], "relaxed_in": "r²SCAN", "before_relaxation": {"source": "a guess, made by putting other elements into another crystal's structure, and relaxing or resizing it with learned potentials", "space_group": "I4_1/a", "origin_choice": 2, "cell": {"a": 5.541, "c": 11.688}, "sites": [["La", "4a", 0, 0.25, 0.125], ["Bi", "4b", 0, 0.25, 0.625], ["O", "16f", 0.1848, 0.0006, 0.7162]]}}, "values": {"formation_energy_eV_per_atom": -2.146, "energy_above_hull_meV_per_atom": 27, "cohesive_energy_eV_per_atom": 5.08, "band_gap_eV": 1.63, "gap_is_direct": false, "least_direct_gap_eV": 1.71, "density_g_per_cm3": 7.6, "volume_Å3_per_atom": 14.99, "magnetic_order": "none", "formation_energy_with_spin_orbit_eV_per_atom": -2.077, "band_gap_with_spin_orbit_eV": 1.66, "least_direct_gap_with_spin_orbit_eV": 1.73, "dimensions_of_bonding": 3, "is_polar": false, "nearest_neighbours_Å": {"Bi–O": 2.02, "La–O": 2.48}, "neighbours": {"La": "8 O (4 at 2.48 and 4 at 2.54 Å) [LaO₈ triangular dodecahedron]", "Bi": "4 O at 2.02 Å [BiO₄ tetrahedron, angles 106 to 116°]", "O": "1 Bi at 2.02 Å and 2 La at 2.48 and 2.54 Å"}, "shortest_distances_of_other_pairs_Å": {"La–Bi": 3.92}, "lowest_mixture_of_other_formulas": [{"formula": "La3BiO7", "space_group": "Cmcm", "share_of_atoms": 0.611, "formation_energy_eV_per_atom": -2.929, "structure_is_from": "Alexandria"}, {"formula": "BiO2", "space_group": "C2/c", "share_of_atoms": 0.333, "formation_energy_eV_per_atom": -1.1, "structure_is_from": "the Materials Project"}, {"formula": "O2", "space_group": "C2/m", "share_of_atoms": 0.056, "formation_energy_eV_per_atom": -0.028, "structure_is_from": "the Materials Project"}], "energy_above_that_mixture_meV_per_atom": 12}, "notes_on_the_results": {"notes": ["In a separate calculation of its elastic constants at 0 K, a strain lowered the structure's energy, so it came out mechanically unstable. These values are for it undistorted.", "Through its 8 O, La shares edges with 4 La, and corners with 8 Bi. Through its 4 O, Bi shares corners with 8 La.", "The crystal lies 27 meV per atom above another structure of this formula, one from our own calculations in space group P2_1/c. That structure has a formation energy of −2.173 eV per atom and 14.9 Å³ per atom, and is listed with 24 atoms in its primitive cell. On its own mesh of k-points, that structure's gap is 1.4 eV in r²SCAN.", "The relaxed crystal is itself among the listed phases, one built by analogy with a form of LaAsO₄.", "No moments survive from a start with parallel spins.", "The band gap is indirect, from a point near k = (0.56, 0.06, 0) to Γ. The least direct gap lies at Γ. Here k is in the reciprocal axes of the conventional cell."]}, "run_times": {"relaxation_and_ground_state": ["The learned potential PET-MAD, first guess at the structure, which DFT may not use (12 atoms): 8 s on 4 vCPUs (Intel Xeon).", "r²SCAN single point, 3 runs (12 atoms): from 9 s (32 k-points) to 25 s (200 k-points) on 4 vCPUs (AMD EPYC), summing to 57 s.", "r²SCAN relaxation (12 atoms, 4×4×4 k-mesh, 5 steps): 9 s on 4 vCPUs (AMD EPYC).", "r²SCAN single point with band energies, 2 runs (12 atoms, 4×4×4 k-mesh): 10 s (bands at 16 k-points) and 28 s (bands at 50 k-points) on 4 vCPUs (AMD EPYC).", "r²SCAN+SOC single point with band energies (12 atoms, 32 k-points, bands at 11 k-points): 11 s on 16 vCPUs (AMD EPYC).", "Together these used 10 vCPU-minutes."]}}